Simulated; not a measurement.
{"formula": "Li3Cr2(CO3)2(PO4)2", "space_group": "P1", "property": "refractive index and optical absorption", "method": {"name": "r²SCAN+U by independent particles, moved to HSE06's gap, without excitons, local fields, phonons or spin–orbit coupling", "program": "dft", "known_error": "We have no test on magnets, and in our tests on 54 other crystals with direct gaps over 1.2 eV, it missed the refractive index measured below the gap by 3% on average."}, "notes": ["HSE06 can hold up moments and open a false gap in a compound that is really a metal, as many with one d electron or a mixed valence are.", "The onsets share the error of HSE06's gap. In our tests on 44 magnetic insulators of 3d metals, HSE06 missed the measured gap, mostly an edge of absorption, by 0.7 eV on average, and was usually too wide.", "Coordinates of k are in the reciprocal axes of the conventional cell.", "The remaining notes are on the crystal's structure and ground state.", "In our tests on oxides, the gap in r²SCAN with a U missed measured ones by 0.5 eV on average, and was about as often too wide as too narrow.", "r²SCAN+U can choose the wrong magnetic order, or give one to a crystal that really has none."], "caution": "Some of these results are doubtful; see the notes after them.", "values": {"refractive_index_at_long_wavelengths": 2.39, "electronic_permittivity": 5.72, "refractive_index_at_589_nm": 1.66, "refractive_index_at_589_nm_by_polarisation": {"at 16° from b": 1.47, "at 25° from c": 1.78, "at 33° from a": 1.76}, "birefringence_at_long_wavelengths": 0.929, "birefringence_at_589_nm": 0.315, "abbe_number": null, "onset_of_direct_absorption_at_1_per_μm_eV": 0.95, "onset_above_band_gap_eV": 0.05, "onset_of_direct_absorption_at_10_per_μm_eV": 0.95, "direct_absorption_at_589_nm_per_μm": 7.7, "efficiency_of_an_ideal_solar_cell_0.5_μm_thick_by_direct_absorption_percent": 26.3}, "structure": {"cell": {"a": 4.964, "b": 6.223, "c": 8.326, "alpha": 95.17, "beta": 95.11, "gamma": 93.37}, "sites": [["Li", "1a", 0, 0, 0], ["Li", "1a", -0.0131, 0.3012, 0.6519], ["Li", "1a", 0.4839, 0.7505, 0.1886], ["Cr", "1a", 0.5537, 0.9475, 0.6049], ["Cr", "1a", 0.9433, 0.4168, 0.262], ["C", "1a", 0.0517, 0.4426, 0.993], ["C", "1a", 0.4485, 0.9355, 0.8772], ["P", "1a", 0.0235, 0.9395, 0.3566], ["P", "1a", 0.4817, 0.4341, 0.5083], ["O", "1a", 0.123, 0.4366, 0.8559], ["O", "1a", 0.1721, 0.4364, 0.4712], ["O", "1a", 0.2199, 0.4968, 0.1271], ["O", "1a", 0.2713, -0.071, 0.7521], ["O", "1a", 0.3264, 0.9045, 0.3916], ["O", "1a", 0.3809, 0.9249, 0.0176], ["O", "1a", 0.6108, 0.6479, 0.5893], ["O", "1a", 0.5488, 0.2622, 0.6235], ["O", "1a", 0.6117, 0.3757, 0.3491], ["O", "1a", 0.6976, 0.9553, 0.8402], ["O", "1a", 0.8103, 0.3885, 1.0333], ["O", "1a", 0.8983, 0.0156, 0.5102], ["O", "1a", 0.8703, 0.7321, 0.2705], ["O", "1a", 0.992, 0.1114, 0.2318]], "relaxed_in": "r²SCAN+U (U = 1 eV on Cr)", "starting_structure": "a calculated one from the Materials Project"}, "ground_state": {"method": "r²SCAN+U", "program": "dft", "energy_above_hull_meV_per_atom": 60, "magnetic_order": "ferromagnetic", "kind_of_order_is_decided_in_this_method": false}, "notes_on_the_results": {"notes": ["Every transition is moved up by 0.76 eV, which makes the least direct gap 0.95 eV, as in HSE06. The band gap in HSE06 is 0.90 eV, and without phonons nothing is absorbed between the two.", "The transition across r²SCAN+U's least direct gap, at a point near k = (0.26, 0.4, 0.37), is weak: its Kane energy 2|p|²/m is 0.03 eV, as a mean over polarisations. No transition at that point up to 3.0 eV higher has a mean Kane energy of 1 eV. But absorption is strong just above that gap, so the transition across the least direct gap doesn't describe the edge.", "Up to 8 eV, the mean ε₂, smoothed by 0.1 eV, has peaks of 12 at 1.0 eV, 0.97 at 2.2 eV, 1.0 at 5.0 eV and 2.5 at 6.5 eV.", "Light of 589 nm lies above the direct gap, so the index there is the real part of a complex one, which we haven't tested and which can change fast with the wavelength. The mean index rises by 0.1687 from 656 to 486 nm, for an Abbe number of 3.9, which doesn't count, since the crystal absorbs at or near those wavelengths.", "Sunlight (AM1.5G) offers 52.1 mA/cm² above the band gap of 0.90 eV, of which a film 500 nm thick on a mirror, with no reflection at its front, absorbs 47.1 by direct transitions. With only the radiative loss of a perfect absorber with that gap, a film's efficiency would be 26.3%. That is as uncertain as the absorption near the edge.", "The shift exceeds the gap that it corrects, so the strength of the absorption near the edge is uncertain. Where that absorption is strong, the index is uncertain too, even at long wavelengths. In a magnet one shift for all transitions is crude, and those within an ion's own shell, which colour many such crystals, are missing.", "The remaining notes are on the crystal's structure and ground state.", "The crystal's relaxation moved far from the starting structure.", "The magnetic order is undecided, since the lowest states are too close to rank with confidence."]}, "run_times": {"this_property": ["HSE06 single point with band energies, 3 runs (23 atoms, 30 k-points, bands at 7 k-points, spin-polarised): 1.9 to 2.6 min each on 16 vCPUs (Intel Xeon), summing to 6.3 min.", "PBEsol+U single point, 6 runs (23 atoms, 12 k-points, spin-polarised): 16 to 36 s each on 4 vCPUs (Intel Xeon), summing to 2.7 min.", "PBEsol+U search for the lowest filling of the orbitals (23 atoms, 12 k-points, spin-polarised, light settings): 74 s on 4 vCPUs (Intel Xeon).", "r²SCAN+U single point with independent-particle optics (23 atoms, 192 k-points, 96-point k-mesh for the optics, 142 bands, k·p interpolation between the k-points, spin-polarised): 3.6 min on 16 vCPUs (Intel Xeon).", "r²SCAN+U single point with independent-particle optics (23 atoms, 192 k-points, 1 k-point for the optics, 37 empty bands, spin-polarised): 2.9 min on 16 vCPUs (Intel Xeon).", "Together these used 3.7 vCPU-hours."]}}